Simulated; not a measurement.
{"formula": "K2HgZn2Se4", "space_group": "C2/m", "property": "band gap", "method": {"name": "HSE06, without phonons or spin–orbit coupling, but for the values that name the coupling", "program": "dft", "known_error": "In our tests on 150 semiconductors to which it gave 1 to 4 eV, HSE06 missed the measured gap by 0.3 eV on average, and was up to about 1 eV too narrow in ionic ones."}, "notes": ["The change that spin–orbit coupling makes to the gap is from HSE06 made self-consistent with it."], "values": {"band_gap_eV": 1.49, "gap_type": "direct", "valence_top_at": "Γ", "conduction_bottom_at": "Γ", "least_direct_gap_eV": 1.49, "band_gap_with_spin_orbit_eV": 1.48, "least_direct_gap_with_spin_orbit_eV": 1.48}, "structure": {"cell": {"a": 16.359, "b": 4.006, "c": 7.533, "beta": 109.68}, "sites": [["K", "4i", 0.1241, 0, 0.5299], ["Hg", "2a", 0, 0, 0], ["Zn", "4i", 0.3252, 0, 0.0105], ["Se", "4i", 0.2187, 0, 0.1948], ["Se", "4i", 0.4732, 0, 0.2277]], "relaxed_in": "r²SCAN+rVV10", "starting_structure": "a calculated one from the Alexandria database"}, "ground_state": {"method": "r²SCAN+rVV10", "program": "dft", "energy_above_hull_meV_per_atom": 31, "band_gap_eV": 1.09, "band_gap_with_spin_orbit_eV": 1.08, "magnetic_order": "none"}, "run_times": {"this_property": ["HSE06 single point with band energies (9 atoms, 80 k-points, bands at 3 k-points): 43 s on 16 vCPUs (Intel Xeon).", "HSE06 single point (9 atoms, 16 k-points): 9 s on 16 vCPUs (Intel Xeon).", "HSE06+SOC single point (9 atoms, 16 k-points): 52 s on 16 vCPUs (Intel Xeon).", "Together these used 28 vCPU-minutes."]}}